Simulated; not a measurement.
{"fragment": "CH2NH", "formula": "CH3N", "face": "γ-TiAl(110)", "about": "Part of a network of reactions for the thermal atomic layer deposition of TiAl on itself. The slab was cut from the crystal at rev-vdW-DF2's lattice (a = 2.808, c = 4.064 Å), and is 8.4 Å thick, with its lowest 57% of atoms held and Al outermost. Its indices are those of the usual four-atom cell, whose a is √2 times that one. In rev-vdW-DF2 it had the lowest surface energy, by only 1 to 3%, of 8 endings of 5 low-index faces that aren't polar, each in its smallest cell, at chemical potentials midway between those of the film's equilibria with its two neighbouring solids. In rev-vdW-DF2's tests of this slab with Cl, CO and an adatom, a finer k-mesh than the energies' moved an energy of adsorption by up to 0.02 eV (1.3%), a wider cell (where the site was the same) by 0.02 eV (1.4%), and more held layers by 0.09 eV (6.0%), where the percentages are of those energies' mean size. The film is taken to be this form of the crystal, though it may grow in another, or be amorphous. The clean slab has no moment in rev-vdW-DF2, but r²SCAN+rVV10 has a magnetic state that is 5 meV an atom lower, which isn't used.", "method": "Plane-wave PAW DFT. rev-vdW-DF2 made the structures and vibrations, from starts that learned potentials proposed, and r²SCAN+rVV10, optB88-vdW and RPBE are single points on those structures. optB88-vdW is close kin to rev-vdW-DF2, so their agreement shows little, and RPBE has no dispersion, so it binds large fragments too weakly. A star marks what is adsorbed. Each fragment is alone in its cell on a clean face, where a film that grows is crowded and rough. Energies are electronic, with no zero-point energy unless they say so. The slab is Al48Ti36, with its lowest 48 atoms held, in a cell of 1.37 nm² by 25 Å, with a dipole correction. Its k-mesh is 2×2 shifted for structures and 3×3 for energies, which are extrapolated from a Gaussian smearing of 0.2 eV. Each energy had a search for lower electronic states. rev-vdW-DF2's also tested for a magnet, and the other methods have spin only where it found one. Free molecules and solids were relaxed in rev-vdW-DF2 too, in cells and meshes of their own, and each method has one cutoff for them and the slab. Atoms count as bonded within 1.22 times the sum of their covalent radii plus 0.1 Å, and hollows of different stacking aren't told apart. Wavenumbers are with the slab held still, so by the reduced mass the stretch of a bond to one of its atoms is too low, by up to about half where that atom is much the lighter.", "search": "The learned potential PET-MAD relaxed 40 starts, which were made by docking it at random sites. It then tried 16 changes to the lowest. Another learned potential relaxed 96 more starts. DFT relaxed 5 of the proposed structures.", "known_errors": ["Against 9 binding energies of H, O and small molecules on Ru, Rh and Ir, derived from measurements, the mean absolute error was 0.33 eV (29% of the mean size) in rev-vdW-DF2, 0.49 (43%) in r²SCAN+rVV10, 0.33 (29%) in optB88-vdW and 0.29 (25%) in RPBE. In rev-vdW-DF2, all of them were too strong. RPBE's error is mostly that of NH₃ and two alkanes, which it binds too weakly or not at all. In rev-vdW-DF2, 7 differences between them of over 0.2 eV (0.61 on average) were 25% off, and 100% had the right sign. So rev-vdW-DF2 missed our pass mark (0.2 eV and 25%, with differences under 50% off and 85% right in sign). Trends between faces are barely tested. No measured case had a halogen, a precursor or a large ligand, or was on Mo or a compound.", "A random 75 early fragments were searched again, about three times as hard and from another seed. In rev-vdW-DF2 that found a state over 0.1 eV lower (3% of a mean formation energy) in 6 of them, by at most 0.8 eV. The larger ones among them had had about 50 to 65 starts on PET-MAD, where later ones have 112."], "adsorption_energy_eV": {"reaction": "CH2NH(g) → CH2NH*", "rev-vdW-DF2": -1.64, "r²SCAN+rVV10": -1.77, "optB88-vdW": -1.6, "RPBE": -0.71, "range": "1.06 eV, 74% of their mean size (0.17 eV without RPBE)", "signs": "agree"}, "formation_energy_eV": {"reaction": "CH4(g) + NH3(g) → CH2NH* + 2 H2(g)", "rev-vdW-DF2": 0.77, "r²SCAN+rVV10": 0.92, "optB88-vdW": 0.74, "RPBE": 1.74, "range": "1.00 eV, 96% of their mean size (0.18 eV without RPBE)", "signs": "agree"}, "desorption": {"about": "Whole, by detailed balance with an ideal gas, assuming that every collision sticks with no barrier, on 15 sites a nm². It may react sooner. The adsorbate's atoms vibrate harmonically on a rigid slab, with imaginary modes and those under 50 cm⁻¹ raised to that, which understates the entropy of what is loosely bound.", "°C": [200, 300, 400], "rev-vdW-DF2_zero_point_change_on_adsorbing_eV": 0.04, "free_energy_of_adsorption_at_10_Pa_eV": {"rev-vdW-DF2": [-0.31, -0.03, 0.24], "r²SCAN+rVV10": [-0.44, -0.16, 0.11], "optB88-vdW": [-0.27, 0.01, 0.28], "RPBE": [0.62, 0.89, 1.17]}, "log10_rate_constant_per_s": {"rev-vdW-DF2": [0.9, 3.9, 5.9], "r²SCAN+rVV10": [-0.5, 2.7, 4.9], "optB88-vdW": [1.3, 4.2, 6.2], "RPBE": [10.7, 12.0, 12.8], "range": [11.2, 9.3, 7.9], "range_without_RPBE": [1.8, 1.5, 1.3]}}, "in_rev-vdW-DF2": {"bonded": "C to 1 Al and 2 Ti; H to 1 Ti; N to 1 Al and 1 Ti", "bonds_to_the_slab_Å": {"C1–Al(s)": [2.17], "C1–Ti(s)": [2.4, 2.43], "H2–Ti(s)": [2.04], "N4–Al(s)": [1.92], "N4–Ti(s)": [2.18]}, "own_bonds_Å": {"C1–H2": 1.15, "C1–H3": 1.11, "C1–N4": 1.44, "N4–H5": 1.02}, "bader_charge_e": -1.53, "bader_charges_e": {"C1": -0.41, "H2": -0.04, "H3": 0.01, "N4": -1.45, "H5": 0.36}, "work_function_eV": {"clean": 4.29, "with_it": 3.92}, "d_band_centre_of_the_bonded_atoms_when_clean_eV": 1.13, "largest_move_of_a_slab_atom_Å": 0.48, "wavenumbers_cm-1": "224 306 327 414 474 619 659 1013 1074 1159 1272 1386 2381 2835 3377", "poses_and_their_eV_above_it_on_the_structures_mesh": [["C to 1 Al and 2 Ti; H to 1 Ti; N to 1 Al and 1 Ti", 0.0], ["C to 1 Al and 1 Ti; N to 1 Al and 1 Ti", 0.14], ["C to 1 Al; N to 1 Al and 1 Ti", 0.16], ["C to 1 Al and 1 Ti; N to 1 Al and 2 Ti", 0.3]], "structure_Å": "C1 0.00 0.00 0.85; H2 0.39 1.08 0.80; H3 -0.61 0.01 1.78; N4 1.11 -0.91 0.95; H5 1.05 -1.56 1.74; Ti(s) 0.33 -1.55 -0.99; Ti(s) 0.19 1.19 -1.23; Al(s) -1.99 -0.25 0.02; Al(s) 2.76 -0.31 0.19"}, "run_times": ["a search for a fragment's poses with the learned potential PET-MAD (89 atoms): 153 s on 16 vCPUs (AMD EPYC).", "relaxations with a learned potential, and not DFT (89 atoms): 16 s on one shared H100.", "rev-vdW-DF2 relaxation of a slab, 6 runs (84 to 89 atoms): 24 to 322 s each on 16 vCPUs (AMD EPYC, Intel Xeon).", "rev-vdW-DF2 single point on a slab, with a search for lower electronic states, 3 runs (84 to 89 atoms): 22 to 708 s each on 16 vCPUs (AMD EPYC).", "r²SCAN+rVV10 single point on a slab, with a search for lower electronic states, 2 runs (84 to 89 atoms): 85 to 408 s each on 16 vCPUs (AMD EPYC).", "optB88-vdW single point on a slab, with a search for lower electronic states, 2 runs (84 to 89 atoms): 35 to 49 s each on 16 vCPUs (AMD EPYC).", "RPBE single point on a slab, with a search for lower electronic states, 2 runs (84 to 89 atoms): 26 to 45 s each on 16 vCPUs (AMD EPYC, Intel Xeon).", "rev-vdW-DF2 force constants of an adsorbate by finite differences in the DFT code (89 atoms): 332 s on 16 vCPUs (AMD EPYC)."]}